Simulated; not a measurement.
{"property": "migration barrier of a dopant or an impurity", "host": "Sc2O3", "host_structure": "bixbyite", "guest": "Zn", "defect": "interstitial Zn", "charge": 2, "unpaired_electrons": 0, "choice_of_charge": "A rough first look in r²SCAN tried the charges +2 and 0. This one was taken as the lowest of those over part of the gap. It needn't be the stable one at a given Fermi level.", "definition": "The highest point of the lowest path that was found on which the guest can travel without end in at least one direction, counted from the defect's lowest form (a form is a relaxed local minimum), at a fixed charge and spin. As for diffusion in equilibrium, the path needn't pass through that form, though a guest that starts there has to get out of it first. The guest may take a host atom's site while that atom stays beside it (within 3.3 Å for the lowest form, unless the path has a lower one, and about 4.7 Å on the way, or 0.3 Å more in the larger cell). It leaves out the energy to form the defect, and any trapping at others.", "method": "Plane-wave PAW DFT in our DFT code, on the host's r²SCAN lattice, with the supercell fixed and all atoms free. Forms were relaxed from many starts and joined by climbing-image elastic bands, in r²SCAN at 420 eV, in 80 sites with one mean-value k-point. The search then went on from its low forms and hops in 320 sites with the Γ point. In all it took 102 relaxations and 42 bands in r²SCAN. r²SCAN's barrier is from single points on the deciding structures, at 520 eV with one mean-value k-point. HSE06's adds to each of those the change from r²SCAN to HSE06 in the 80-site cell, where both relaxed the forms and the bands. HSE06 had no search of its own. The barrier has no spin polarisation. Single points at 420 eV, with the searches' k-points, then tested the lowest form and the highest saddle against r²SCAN's triplet and, if that lay under 2.5 eV above, against a start with opposite spins. Warnings about magnetism can come from those. A charged cell has a uniform background, and no correction, which would nearly cancel in a barrier. There is no zero-point, thermal, spin–orbit or added dispersion term.", "known_errors": "Against measured barriers of interstitials, r²SCAN missed 13 in covalent semiconductors, mostly silicon, by 0.11 eV on average (at worst 0.75 too low); 5 of H, Li and He in TiO₂, SnO₂ and In₂O₃ by 0.42 eV on average (at worst 1.15 too low); and 10 loosely measured ones, most in nitrides, by 0.43 eV on average (at worst 1.15 too low). HSE06 did about as well. None was of a halogen or in HfO₂, ZrO₂ or Al₂O₃, and a measured barrier can include trapping or be along a harder direction. The search can miss a lower form or path. A second one, with other random starts and twice the effort, moved 3 of 97 barriers by over 0.1 eV. VASP, on the same structures, came within 0.02 eV of 18 r²SCAN barriers of closed-shell defects in hosts with a gap, on average, and 0.11 at worst.", "migration_barrier_eV": {"r2SCAN": 0.77, "HSE06": 0.78}, "r2SCAN_barrier_is_for_travel": "in all three dimensions", "directions": {"about": "These are r²SCAN's as relaxed, and those by extent count from form A. Directions and planes are in the conventional cell, and stand for their equivalents, which together may span more dimensions than one path does. All but the lowest had a lighter search, and so are upper bounds.", "r2SCAN_barriers_by_extent_of_travel_eV": {"in all three dimensions": 0.77}}, "path": {"about": "Structures and energies here are r²SCAN's as relaxed, before the final single points, and energies count from form A. A letter stands for all of a form's copies by symmetry, and a hop may be taken either way. Up to five of the lowest forms are listed, with those on the path. Other atoms than those named may lie well off their sites.", "forms": {"A": {"r2SCAN_energy_eV": 0.0, "is": "Zn between the sites. Nearest to the guest are 6 O at 2.07 to 2.18 Å and 4 Sc at 2.54 to 2.58 Å."}, "B": {"r2SCAN_energy_eV": 0.16, "is": "Zn between the sites. Nearest to the guest are 6 O at 2.10 Å."}, "C": {"r2SCAN_energy_eV": 0.34, "is": "Zn between the sites. Nearest to the guest are 4 O at 1.86 to 2.00 Å."}, "D": {"r2SCAN_energy_eV": 0.47, "is": "Zn between the sites, with a displaced Sc atom 2.8 Å from it. Nearest to the guest are 3 O at 1.90 Å."}}, "hops": [{"hop": 1, "between": ["C", "A"], "largest_moves": "Zn by 2.0 Å", "r2SCAN_energies_along_it_eV": [0.34, 0.58, 0.77, 0.4, 0.0], "is_the_highest": true}], "a_sequence_of_hops_that_repeats": [1, 1], "at_the_highest_saddle": "Nearest to the guest are 3 O at 1.82 to 1.85 Å."}, "r2SCAN_as_relaxed_by_sites_in_the_supercell_eV": {"80": 0.7, "320": 0.77, "80, for the larger cell's form and saddle": 0.7}, "structures": {"about": "The cells are the host's r²SCAN ones. The atoms are those within 4.5 Å of the guest, in Å from it, as r²SCAN relaxed them. The saddle needn't lie beside the lowest form.", "space_group": "Ia-3 (206)", "conventional_cell_ang": [[9.835, 0.0, 0.0], [0.0, 9.835, 0.0], [0.0, 0.0, 9.835]], "supercell_ang": [[-9.835, 9.835, 9.835], [9.835, -9.835, 9.835], [9.835, 9.835, -9.835]], "lowest_form": ["Zn 0.00 0.00 0.00", "O 0.11 -2.07 -0.04", "O -2.07 0.04 -0.10", "O 0.04 0.11 2.07", "O -0.25 0.08 -2.16", "O 2.16 -0.25 -0.08", "O 0.08 2.16 0.25", "Sc -1.47 -1.47 1.47", "Sc 1.36 -1.35 -1.72", "Sc -1.35 1.72 -1.36", "Sc 1.72 1.36 1.35", "O 2.41 0.12 -2.78", "O 2.78 2.41 -0.12", "O 0.12 2.78 -2.41", "O -0.29 -2.56 2.67", "O -2.57 -2.67 0.29", "O -2.68 -0.29 2.57", "Sc -1.23 -3.33 -1.24", "Sc 1.24 -1.23 3.33", "Sc -3.33 1.24 1.23", "O 0.09 -2.63 -2.76", "O 2.76 0.09 2.63", "O -2.63 2.76 -0.09", "Sc 3.69 0.89 -1.25", "Sc 0.89 1.25 -3.69", "Sc 1.25 3.69 -0.89", "Sc 0.88 -3.71 1.24", "Sc -3.71 -1.24 -0.88", "Sc -1.24 0.88 3.71", "Sc 3.69 -1.23 1.23", "Sc -1.23 3.69 1.23", "Sc -1.24 -1.23 -3.69", "O 2.38 -2.60 2.16", "O -2.60 -2.16 -2.38", "O -2.16 2.38 2.60", "O 2.82 -2.57 -2.35", "O -2.57 2.35 -2.82", "O 2.35 2.82 2.57"], "highest_saddle": ["Zn 0.00 0.00 0.00", "O 0.45 1.56 0.81", "O 0.62 -0.85 -1.50", "O -1.63 -0.40 0.78", "Sc 2.28 0.72 -0.79", "Sc -1.06 -2.20 -0.68", "Sc -0.64 0.62 2.49", "O 0.96 1.83 -1.95", "Sc -0.59 0.55 -2.76", "O 2.76 -0.66 0.72", "O -1.71 1.88 -1.49", "O -2.06 -0.81 -1.95", "O 0.54 -2.97 0.33", "Sc -0.23 3.08 -0.59", "O 0.92 -0.72 2.95", "Sc -3.10 0.53 -0.60", "Sc 1.86 -2.24 1.87", "Sc 1.89 2.69 1.94", "O 3.22 2.02 0.39", "O -2.15 -3.11 0.78", "O 3.37 -0.43 -1.95", "Sc -3.07 -1.58 1.92", "O -1.78 -0.83 3.46", "Sc 1.92 -1.59 -3.10", "O 0.58 1.97 3.47", "O -2.15 1.87 3.02", "O 0.50 -0.41 -4.20", "O 0.94 4.18 0.81", "O -1.72 -3.56 -1.92", "O -4.31 -0.86 0.37", "O -3.96 1.82 0.81", "O -1.75 4.08 0.36", "Sc 3.99 -1.94 -0.58"]}, "warnings_in_any_run_including_those_set_aside": {"cutoff_below_recommended": "The cutoff of 420 eV is below the recommended 500 eV.", "neb_end_point": "The first end point is at least 0.219 eV higher than another geometry on the same side of the energy maximum, so the barrier from this end point is underestimated.", "lost_moment": "An atom or the cell lost its initial magnetic moment."}, "run_times": ["a first look at one charge, with several r²SCAN relaxations side by side, in our DFT code (81 atoms): 128 s on 16 vCPUs (AMD EPYC).", "a stretch of the search, which is many r²SCAN relaxations and elastic bands, in our DFT code, 2 runs (81 to 321 atoms): 1,259 to 3,027 s each on 16 vCPUs (AMD EPYC).", "r²SCAN single point, in our DFT code, 2 runs (81 atoms): 21 to 23 s each on 16 vCPUs (AMD EPYC).", "r²SCAN single point, at the higher cutoff and on the finer mesh, in our DFT code, 3 runs (321 atoms): 137 to 173 s each on 16 vCPUs (AMD EPYC).", "relaxations in r²SCAN and then in HSE06, in our DFT code, 2 runs (81 atoms): 68 to 71 s each on 16 vCPUs (AMD EPYC).", "elastic bands in r²SCAN and then in HSE06, with their ends' relaxations, in our DFT code (81 atoms): 264 s on 16 vCPUs (AMD EPYC).", "HSE06 single point, in our DFT code (81 atoms): 64 s on 16 vCPUs (AMD EPYC).", "r²SCAN single points that test a closed shell against spin-polarised states, in our DFT code, 3 runs (81 to 321 atoms): 66 to 456 s each on 16 vCPUs (AMD EPYC)."]}